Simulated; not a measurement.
{"formula": "Zr4CoGa12", "space_group": "Im-3m", "property": "orbital make-up of the electronic states", "method": {"name": "r²SCAN, with Löwdin's projections of the states", "program": "our DFT code", "known_error": "In our tests on 61 crystals, our DFT code and VASP agreed within 0.05 eV on a centre and 1 point on a share nine times in ten, but another choice of orbitals often changes a share by 10 to 60% of itself, and typically moves a centre by 0.1 eV, or by 0.3 for an early metal's d and 0.7 for a metal's p."}, "notes": ["Our DFT code projects the states on free atoms' orbitals, made orthogonal by Löwdin's method, and our own script averages over energy, so counts and shares are approximate.", "A shell's centre is the mean energy of the middle 80% of its filled states, over all its element's atoms, and its marks are the means around their 10% and 90% points. Its count includes its share of the bonds, so a formally empty shell has one too.", "Energies are from the Fermi level, and states are counted down to −12 eV, or −17 for Zr 4d, Ga 4s and Ga 4p. A shell may have gaps between its marks, so its centre is a mean and needn't be a level. Weight in a distant band can pull a mark far out, and the centre too.", "Densities of states are of both spins, and are converged to about 5%, except beside narrow peaks and in dips. Those at the Fermi level are averaged over about 0.1 eV, so beside a steep edge they take in its tail.", "The rest of the states lies in shells that aren't named, such as most elements' outer s, or in no orbital, as between the atoms. Most metals' empty p shells aren't projected on, so their neighbours' counts and shares take in part of that weight.", "The remaining notes are on the crystal's structure and ground state.", "r²SCAN puts the magnetic metals Cr, Fe and Co too low in energy beside many of their compounds, so one that has been made can seem unstable, most of all where that element is among its competing phases."], "values": {"filled_shells": {"Zr 4d": {"electrons_per_atom": 3.2, "centre_eV": -2.97, "lower_mark_eV": -6.9, "upper_mark_eV": -0.7}, "Co 3d": {"electrons_per_atom": 8.1, "centre_eV": -2.04, "lower_mark_eV": -3.7, "upper_mark_eV": -0.9}, "Ga 4s": {"electrons_per_atom": 1.0, "centre_eV": -7.1, "lower_mark_eV": -10.8, "upper_mark_eV": -2.6}, "Ga 4p": {"electrons_per_atom": 2.1, "centre_eV": -4.32, "lower_mark_eV": -9.2, "upper_mark_eV": -1.4}}, "states_at_the_fermi_level_per_eV_per_atom": 0.38, "mean_states_per_eV_per_atom_in_ranges_from_the_fermi_level": {"−1.5 to 0 eV": 0.37, "−0.3 to 0 eV": 0.3, "0 to 0.3 eV": 0.38, "0 to 1.5 eV": 0.57}, "shares_at_the_fermi_level_percent": {"Zr 4d": 42, "Ga 4p": 30, "Ga 4s": 12, "Co 3d": 11, "the rest": 4}, "states_at_the_fermi_level_per_eV_per_atom_of_its_element": {"Zr 4d": 0.68, "Co 3d": 0.72, "Ga 4s": 0.068, "Ga 4p": 0.16}}, "structure": {"cell": {"a": 8.245}, "sites": [["Zr", "8c", 0.25, 0.25, 0.25], ["Co", "2a", 0, 0, 0], ["Ga", "12d", 0.25, 0, 0.5], ["Ga", "12e", 0.2847, 0, 0]], "relaxed_in": "r²SCAN", "starting_structure": "a calculated one from the Alexandria database"}, "ground_state": {"method": "r²SCAN", "program": "our DFT code", "energy_above_hull_meV_per_atom": 75, "magnetic_order": "none"}, "notes_on_the_results": {"notes": ["Within 1.5 eV of the Fermi level the density of states, per eV and atom and averaged over about 0.1 eV, is highest (0.97) at the upper end of that range. Within 1.5 eV of the Fermi level it is lowest (0.23) at −0.65 eV."]}, "run_times": {"this_property": ["Our DFT code, r²SCAN single point with density of states (17 atoms, 6×6×6 k-mesh, 11×11×11 k-mesh for the density of states): 21 s on 16 vCPUs (Intel Xeon)."]}}